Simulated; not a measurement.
{"formula": "HgNiOsO6", "space_group": "P312", "property": "refractive index and optical absorption", "method": {"name": "r²SCAN+U by independent particles, moved to HSE06's gap, without excitons, local fields, phonons or spin–orbit coupling", "program": "dft", "known_error": "In our test on PbTe, whose gap spin–orbit coupling nearly closes, this method falsely made it a solar cell of 28% efficiency."}, "notes": ["Spin–orbit coupling, which is left out, may change the gap and this spectrum.", "HSE06 can hold up moments and open a false gap in a compound that is really a metal, as many with one d electron or a mixed valence are.", "The onsets share the error of HSE06's gap. In our tests on 44 magnetic insulators of 3d metals, HSE06 missed the measured gap, mostly an edge of absorption, by 0.7 eV on average, and was usually too wide.", "The remaining notes are on the crystal's structure and ground state.", "In our tests on oxides of divalent Mn or Ni, the gap in r²SCAN with a U was mostly too narrow, by up to 1.8 eV.", "With spin–orbit coupling a gap in r²SCAN+U is usually too narrow, so it needn't be nearer the real one than the gap without.", "r²SCAN+U can choose the wrong magnetic order, or give one to a crystal that really has none."], "caution": "Some of these results are doubtful; see the notes after them.", "values": {"refractive_index_at_long_wavelengths": 3.51, "electronic_permittivity": 12.3, "refractive_index_at_589_nm": 3.62, "refractive_index_at_589_nm_by_polarisation": {"across c": 3.53, "along c": 3.84}, "birefringence_at_long_wavelengths": 0.103, "birefringence_at_589_nm": 0.403, "abbe_number": null, "onset_of_direct_absorption_at_1_per_μm_eV": 1.2, "onset_above_band_gap_eV": 0.37, "onset_of_direct_absorption_at_10_per_μm_eV": 1.25, "direct_absorption_at_589_nm_per_μm": 30, "efficiency_of_an_ideal_solar_cell_0.5_μm_thick_by_direct_absorption_percent": 19.6}, "structure": {"cell": {"a": 5.164, "c": 4.715}, "sites": [["Hg", "1a", 0, 0, 0], ["Ni", "1d", "1/3", "2/3", 0.5], ["Os", "1f", "2/3", "1/3", 0.5], ["O", "6l", 0.3854, 0.0217, 0.721]], "relaxed_in": "r²SCAN+U (U = 2.4 eV on Ni)", "starting_structure": "a calculated one from the Alexandria database"}, "ground_state": {"method": "r²SCAN+U", "program": "dft", "energy_above_hull_meV_per_atom": 113, "magnetic_order": "antiferromagnetic"}, "notes_on_the_results": {"notes": ["Spin–orbit coupling takes much of r²SCAN+U's gap, so this spectrum, which lacks it, may be far from the real one.", "Every transition is moved up by 0.64 eV, which makes the least direct gap 1.20 eV, as in HSE06. The band gap in HSE06 is 0.82 eV, and without phonons nothing is absorbed between the two.", "The transition across r²SCAN+U's least direct gap is weak: its Kane energy 2|p|²/m is 0.22 eV, as a mean over polarisations (0.14 across c and 0.38 along c). No transition at that point up to 3.0 eV higher has a mean Kane energy of 1 eV. But absorption is strong just above that gap, so the transition across the least direct gap doesn't describe the edge.", "The polarisations' onsets lie close together: their spread, from where one reaches 1 per μm to where all do, is 0.01 eV.", "Up to 8 eV, the mean ε₂, smoothed by 0.1 eV, has peaks of 11 at 1.6 eV, 15 at 2.5 eV and 3.8 at 5.5 eV.", "Light of 589 nm lies above the direct gap, so the index there is the real part of a complex one, which we haven't tested and which can change fast with the wavelength. The mean index doesn't rise from 656 nm to 486, where it is 3.68 and 3.23, so it has no Abbe number.", "Sunlight (AM1.5G) offers 53.1 mA/cm² above the band gap of 0.82 eV, of which a film 500 nm thick on a mirror, with no reflection at its front, absorbs 40.0 by direct transitions. With only the radiative loss of a perfect absorber with that gap, a film's efficiency would be 19.6%. That is as uncertain as the absorption near the edge.", "The shift exceeds the gap that it corrects, so the strength of the absorption near the edge is uncertain. Where that absorption is strong, the index is uncertain too, even at long wavelengths. In a magnet one shift for all transitions is crude, and those within an ion's own shell, which colour many such crystals, are missing. If p, d or f levels of Hg and Os form a band edge, spin–orbit coupling mixes them, which can brighten a weak or forbidden transition, though not one that parity forbids.", "The order of its spins splits polarisations that the given structure makes alike, so the spread of the onsets is unsure, and the birefringence may owe something to that order."]}, "run_times": {"this_property": ["HSE06 single point with band energies, 2 runs (18 atoms, 36 k-points, bands at 7 k-points, spin-polarised): 2.6 min each on 16 vCPUs (Intel Xeon).", "PBEsol+U single point, 2 runs (18 atoms, 18 k-points, spin-polarised): 9 to 10 s each on 4 vCPUs (Intel Xeon).", "PBEsol+U search for the lowest filling of the orbitals (18 atoms, 18 k-points, spin-polarised, light settings): 28 s on 4 vCPUs (Intel Xeon).", "r²SCAN+U single point with independent-particle optics (18 atoms, 600 k-points, 160 bands, k·p interpolation between the k-points, spin-polarised): 6.5 min on 16 vCPUs (Intel Xeon).", "r²SCAN+U single point with independent-particle optics (18 atoms, 600 k-points, 1 k-point for the optics, 43 empty bands, spin-polarised): 1.9 min on 16 vCPUs (Intel Xeon).", "Together these used 3.7 vCPU-hours."]}}